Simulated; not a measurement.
{"formula": "In2GeS", "space_group": "I-42d", "property": "band gap under pressure", "method": {"name": "r²SCAN+rVV10, from cells of slightly less and more volume with the shape and atoms relaxed, at 0 K", "program": "dft", "known_error": "In our tests of r²SCAN on nine mostly stiff crystals without moments, the gap's dE/d ln V was on average 1.0 eV from the measured one and its dE/dP 7 meV per GPa, though a soft crystal's error per GPa can be many times that."}, "caution": "The crystal's structure or ground state is in some doubt; see the notes after the results.", "values": {"gap_slope_with_pressure_meV_per_GPa": 91.9, "gap_slope_with_log_volume_eV": -5.0, "least_direct_gap_slope_with_log_volume_eV": -5.0, "hydrostatic_bulk_modulus_GPa": 54.4}, "structure": {"cell": {"a": 5.979, "c": 12.264}, "sites": [["In", "8d", 0.2425, 0.25, 0.125], ["Ge", "4a", 0, 0, 0], ["S", "4b", 0, 0, 0.5]], "relaxed_in": "r²SCAN+rVV10", "starting_structure": "a calculated one from the Alexandria database"}, "ground_state": {"method": "r²SCAN+rVV10", "program": "dft", "energy_above_hull_meV_per_atom": 33, "band_gap_eV": 0.4, "magnetic_order": "none"}, "notes_on_the_results": {"notes": ["With 1% less and more volume (steps of 0.01 in ln V), and the shape and atoms relaxed, the pressure changes by +0.56 and −0.53 GPa, which is a bulk modulus of 54.4 GPa. Each 1% of volume changes a by 0.35% and c by 0.29%.", "The r²SCAN+rVV10 gap changes by +50 meV when squeezed and by −50 meV when stretched, so dE/d ln V is −5.00 eV and dE/dP is 91.9 meV per GPa.", "The gap stays direct, so the least direct gap has nearly the same slope.", "The remaining notes are on the crystal's structure and ground state.", "In r²SCAN+rVV10, a gap as narrow as this crystal's is often half the real one, or less."]}, "run_times": {"this_property": ["r²SCAN+rVV10 relaxation in a fixed cell, 5 runs (8 atoms, 200 k-points): from 7 s (1 step) to 9 s (3 steps) on 16 vCPUs (AMD EPYC), summing to 40 s.", "r²SCAN+rVV10 single point with band energies, 3 runs (8 atoms, 147 k-points): from 11 s to 13 s (both of those: bands at 31 k-points) on 4 vCPUs (AMD EPYC), summing to 36 s.", "Together these used 13 vCPU-minutes."]}}